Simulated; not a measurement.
{"material": "amorphous SiO₂/largely crystalline HfO₂ with an oxide layer of 75% Al and 25% Ho", "family": "dipole layers between amorphous silica and largely crystalline hafnia", "design": {"dopant": "Al", "codopant": "Ho", "share": 25}, "added_cations_1e14_per_cm2": {"Al": 5.44, "Ho": 1.81}, "method": "Learned potentials made this structure. NEP89 quenched the two films, and PET-MAD relaxed them, and then, with every mass set to 25 u, melted the middle of the stack at 5000 K, held it at 3200 K for 4.5 ps, cooled it to 1400 K in 9 ps and then to 100 K, and relaxed it. r²SCAN in our DFT code at 500 eV (PAW, Γ point, dipole correction) then relaxed it for up to 12 steps, towards 0.12 eV/Å. Atoms tagged 0 stayed where the potentials put them, and those tagged 2 moved as one body. The undoped stacks' and crystalline oxides' values were calculated beforehand in our DFT code, with the same PAW files. A threshold shift is the vacuum step of a blank, which is the same stack with a layer of HfO₂, less this stack's. The learned potential is poor for open 4f shells, so it melted Y in place of Ho, and only the DFT relaxation tells the two apart. There Ho is trivalent, with its 4f electrons held in the core, so their levels are left out of the gap.", "check_against_measurements": "This method missed its check: for six elements, differences between mean shifts were 0.32 V off, where 0.25 was allowed and predicting no change gives 0.44. That supports a large change's direction, and not its size. The other quantities are unchecked. Measured with Al alone, in other stacks: +40 mV for each 10¹⁴/cm² (Suarez-Segovia et al., IEEE Electron Device Letters), and +0.12 V for 0.56 nm of its oxide (Zheng et al., IEEE Transactions on Electron Devices, 2022). No measured shift was compared for Ho.", "limits": "There is no silicon channel, gate metal or fixed charge, and the layer was put at the interface by hand. The potentials have no explicit long-range electrostatics. PET-MAD's energies favour large dipoles more than r²SCAN's do, so it probably exaggerates differences between layers. The slab's free faces can set its gap. The melt's height is fixed by an assumed volume for each oxide, which the added thickness mostly repeats.", "note": "This is one small glass. Its step scatters from glass to glass by 0.6 to 1.2 V, depending on the layer, so only the mean of many is a prediction. A state's shares are as our DFT code divides it among the atoms, and another division would give other shares.", "caution": "Some of these results are doubtful; see the notes after them.", "zero_of_the_shifts": "The blank only adds HfO₂ to HfO₂, which should shift nothing, yet its vacuum step lies 0.26 ± 0.05 V from that of the stack with no layer, for an unknown cause. So the zero of these shifts is unsure by about that much, and those from the blank were mostly more negative than the measured ones.", "threshold_shift_of_all_cells_V": {"mean": 0.084, "standard_error": 0.072, "cells": 127, "mean_from_the_stack_with_no_layer": 0.348}, "r2SCAN": {"vacuum_step_hafnia_less_silica_eV": -3.175, "slab_gap_eV": 3.488, "highest_filled_state_shares": {"O": 0.96, "Si": 0.02, "Hf": 0.0, "Al": 0.02, "Ho": 0.0}, "lowest_empty_state_shares": {"O": 0.4, "Si": 0.0, "Hf": 0.6, "Al": 0.0, "Ho": 0.0}, "threshold_shift_V": 1.23, "largest_force_left_eV_per_angstrom": 0.062, "dopants": {"Al": {"effective_coordination_number": 4.21, "oxygen_bond_angstrom": 1.803, "share_of_its_oxygens_on_Si": 0.64, "share_of_its_oxygens_on_Hf": 0.52}, "Ho": {"effective_coordination_number": 3.81, "oxygen_bond_angstrom": 2.18, "share_of_its_oxygens_on_Si": 0.88, "share_of_its_oxygens_on_Hf": 0.25}}, "Si_O_Si_bridges": 37, "oxygens_on_one_Si": 22, "O_O_bonds": 0}, "structure_from_the_learned_potentials": {"cell_angstrom": [10.5, 10.5, 29.0], "elements": "O O O O O Si Si O Si Si Si Si O O O O O O Si O O O Si O Si Si O Si Si O O O O O O Si O O O O Si O O O O Si Si Si O O O Si Si Si O O O O O O O Si O O O Si O O Si Si O O Hf Hf O Hf Hf O Hf O O O O O Hf O O O O Hf O O Hf Hf Hf Hf Hf O Hf O O Hf Hf O O O O O O O O Hf O O Hf O Hf O O O O O Hf O O Hf O O O O O Hf O O O O Hf O Hf O O O Hf O O Al Al Al O O Ho Ho Al O Al O O O Al O O O O O", "tags": "11100010101011010011110001001100010111001110101101010011110111000111000021212112221112111112212111112221211122222222222121111112212221112112122211111111111111111111", "positions_angstrom": [[7.793, 0.851, 10.043], [0.879, 8.015, 9.321], [8.949, 8.851, 13.891], [3.056, 2.138, 5.427], [9.836, 2.84, 7.72], [6.588, 8.017, 8.677], [9.815, 9.153, 15.231], [6.633, 6.939, 7.473], [2.498, 8.216, 9.342], [5.746, 5.693, 6.985], [6.34, 3.756, 11.349], [9.728, 3.36, 6.166], [9.322, 9.437, 10.643], [2.359, 6.394, 13.028], [7.892, 8.933, 8.522], [5.967, 1.468, 14.318], [4.562, 0.267, 6.594], [6.863, 2.815, 7.66], [7.731, 6.542, 10.747], [1.8, 0.835, 11.919], [7.385, 2.682, 11.897], [6.472, 7.364, 10.139], [1.737, 2.535, 6.261], [1.404, 1.349, 7.337], [3.181, 6.99, 6.84], [0.096, 6.647, 9.78], [0.522, 5.616, 8.669], [4.098, 9.515, 7.461], [1.467, 1.026, 15.267], [4.743, 0.136, 12.428], [2.936, 9.624, 8.613], [5.341, 8.984, 8.35], [10.031, 4.957, 6.291], [0.629, 10.124, 15.077], [1.696, 6.51, 6.439], [0.712, 1.936, 11.44], [2.887, 8.104, 10.916], [0.603, 8.403, 12.411], [3.284, 7.019, 8.475], [5.412, 4.876, 8.346], [6.05, 0.187, 13.359], [0.59, 1.833, 9.802], [7.253, 5.034, 10.929], [1.871, 3.975, 7.029], [5.14, 6.491, 14.054], [6.883, 3.196, 6.065], [0.196, 6.037, 15.46], [5.704, 4.864, 14.045], [3.531, 8.483, 6.338], [10.311, 7.632, 15.678], [0.426, 2.668, 5.305], [2.092, 7.882, 12.322], [5.512, 3.273, 8.46], [0.095, 1.511, 8.292], [8.977, 6.704, 9.746], [8.162, 7.31, 12.134], [0.555, 6.095, 11.19], [7.257, 5.326, 14.136], [6.562, 4.777, 5.936], [7.455, 0.162, 12.517], [9.701, 1.483, 11.95], [8.624, 10.108, 9.363], [9.449, 0.382, 8.195], [4.343, 6.039, 6.26], [8.344, 2.953, 5.458], [8.136, 1.302, 11.574], [5.556, 3.083, 10.076], [5.363, 4.213, 12.571], [0.892, 5.282, 7.131], [4.426, 1.811, 6.218], [4.299, 2.592, 7.641], [5.72, 2.302, 5.37], [7.353, 1.75, 23.265], [0.313, 2.793, 19.518], [2.1, 0.606, 23.684], [0.336, 8.046, 19.545], [3.852, 1.757, 23.264], [5.557, 9.399, 19.961], [8.93, 0.184, 18.348], [2.097, 5.86, 23.692], [0.349, 3.01, 21.686], [9.1, 8.3, 23.634], [5.531, 6.712, 19.862], [0.961, 3.792, 17.809], [3.67, 2.826, 19.609], [5.604, 0.606, 23.688], [2.076, 4.181, 20.012], [6.202, 9.316, 14.308], [7.016, 1.177, 18.717], [5.584, 5.299, 18.381], [0.374, 9.682, 18.216], [0.347, 5.535, 21.878], [3.847, 7.01, 23.262], [2.339, 0.019, 18.399], [9.1, 9.668, 22.156], [7.121, 7.343, 14.038], [7.277, 7.988, 19.583], [5.655, 0.092, 16.632], [8.94, 5.549, 18.268], [9.722, 4.939, 16.322], [9.097, 5.858, 23.695], [0.349, 1.753, 23.265], [5.601, 9.671, 22.159], [4.27, 1.144, 18.708], [5.599, 5.862, 23.692], [2.142, 9.322, 20.082], [3.984, 6.506, 17.767], [9.665, 2.074, 17.649], [7.352, 0.285, 21.867], [5.599, 3.048, 23.639], [9.1, 3.045, 23.648], [2.099, 9.674, 22.156], [2.096, 8.301, 23.628], [0.349, 8.261, 21.675], [7.35, 7.007, 23.264], [0.349, 0.288, 21.87], [9.099, 4.417, 22.173], [7.359, 3.008, 21.686], [5.596, 8.302, 23.634], [3.715, 9.15, 17.967], [3.85, 8.262, 21.676], [7.327, 4.091, 18.043], [2.164, 5.467, 18.129], [2.156, 6.862, 19.648], [2.857, 1.044, 14.388], [7.558, 2.826, 19.592], [3.872, 4.006, 18.016], [7.354, 8.257, 21.678], [3.849, 5.534, 21.879], [9.225, 1.576, 19.968], [3.853, 0.288, 21.872], [5.6, 4.422, 22.17], [2.101, 3.048, 23.64], [2.213, 1.085, 16.723], [9.213, 4.216, 19.868], [5.599, 3.863, 19.974], [0.348, 7.009, 23.262], [9.038, 6.936, 19.795], [3.866, 7.933, 19.537], [9.098, 0.601, 23.686], [9.016, 9.4, 19.981], [7.352, 5.534, 21.878], [2.097, 4.421, 22.168], [3.851, 3.01, 21.682], [5.002, 4.08, 15.261], [6.938, 9.438, 16.121], [3.07, 0.13, 12.855], [9.427, 8.673, 12.179], [0.292, 6.49, 18.154], [1.929, 1.609, 19.629], [4.581, 1.908, 15.754], [3.326, 7.172, 14.894], [10.402, 3.208, 16.496], [7.24, 9.31, 18.052], [0.995, 5.097, 12.527], [0.552, 2.347, 15.154], [1.053, 3.429, 12.005], [1.78, 5.944, 16.026], [5.662, 10.481, 18.42], [7.304, 7.722, 15.878], [2.903, 8.849, 13.424], [0.093, 5.477, 13.98], [8.768, 9.984, 16.219], [7.227, 6.547, 18.083]]}, "structure_after_r2SCAN": {"cell_angstrom": [10.5, 10.5, 29.0], "elements": "O O O O O Si Si O Si Si Si Si O O O O O O Si O O O Si O Si Si O Si Si O O O O O O Si O O O O Si O O O O Si Si Si O O O Si Si Si O O O O O O O Si O O O Si O O Si Si O O Hf Hf O Hf Hf O Hf O O O O O Hf O O O O Hf O O Hf Hf Hf Hf Hf O Hf O O Hf Hf O O O O O O O O Hf O O Hf O Hf O O O O O Hf O O Hf O O O O O Hf O O O O Hf O Hf O O O Hf O O Al Al Al O O Ho Ho Al O Al O O O Al O O O O O", "tags": "11100010101011010011110001001100010111001110101101010011110111000111000021212112221112111112212111112221211122222222222121111112212221112112122211111111111111111111", "positions_angstrom": [[7.797, 0.837, 10.043], [0.873, 8.012, 9.333], [8.946, 8.807, 13.897], [3.056, 2.138, 5.427], [9.836, 2.84, 7.72], [6.588, 8.017, 8.677], [9.824, 9.049, 15.231], [6.633, 6.939, 7.473], [2.493, 8.212, 9.33], [5.746, 5.693, 6.985], [6.355, 3.704, 11.359], [9.728, 3.36, 6.166], [9.32, 9.419, 10.643], [2.354, 6.291, 12.99], [7.892, 8.933, 8.522], [5.9, 1.346, 14.229], [4.562, 0.267, 6.594], [6.863, 2.815, 7.66], [7.717, 6.513, 10.749], [1.792, 0.744, 11.915], [7.408, 2.636, 11.913], [6.474, 7.349, 10.136], [1.737, 2.535, 6.261], [1.404, 1.349, 7.337], [3.181, 6.99, 6.84], [0.104, 6.635, 9.781], [0.522, 5.616, 8.669], [4.098, 9.515, 7.461], [1.493, 0.892, 15.266], [4.725, -0.067, 12.377], [2.936, 9.624, 8.613], [5.341, 8.984, 8.35], [10.031, 4.957, 6.291], [0.65, 9.997, 15.084], [1.696, 6.51, 6.439], [0.711, 1.856, 11.443], [2.873, 8.072, 10.912], [0.561, 8.314, 12.411], [3.284, 7.019, 8.475], [5.412, 4.876, 8.346], [6.03, 0.048, 13.301], [0.58, 1.798, 9.811], [7.238, 5.011, 10.965], [1.871, 3.975, 7.029], [5.137, 6.36, 14.112], [6.883, 3.196, 6.065], [0.19, 5.922, 15.444], [5.736, 4.748, 14.082], [3.531, 8.483, 6.338], [10.304, 7.517, 15.661], [0.426, 2.668, 5.305], [2.042, 7.781, 12.281], [5.512, 3.273, 8.46], [0.095, 1.511, 8.292], [8.985, 6.672, 9.781], [8.137, 7.284, 12.141], [0.605, 6.056, 11.176], [7.281, 5.238, 14.162], [6.562, 4.777, 5.936], [7.448, 0.083, 12.49], [9.705, 1.409, 11.977], [8.632, 10.101, 9.357], [9.449, 0.382, 8.195], [4.343, 6.039, 6.26], [8.344, 2.953, 5.458], [8.142, 1.249, 11.577], [5.57, 3.064, 10.079], [5.38, 4.121, 12.606], [0.892, 5.282, 7.131], [4.426, 1.811, 6.218], [4.299, 2.592, 7.641], [5.72, 2.302, 5.37], [7.331, 1.578, 23.26], [0.288, 2.66, 19.498], [2.078, 0.434, 23.679], [0.322, 7.902, 19.528], [3.83, 1.584, 23.259], [5.56, 9.245, 19.981], [8.908, 0.04, 18.351], [2.075, 5.688, 23.687], [0.327, 2.838, 21.681], [9.078, 8.127, 23.629], [5.526, 6.558, 19.872], [0.948, 3.663, 17.795], [3.648, 2.705, 19.599], [5.582, 0.434, 23.683], [2.043, 4.044, 20.012], [6.208, 9.207, 14.291], [6.983, 0.999, 18.771], [5.569, 5.154, 18.372], [0.375, 9.548, 18.233], [0.325, 5.363, 21.872], [3.826, 6.838, 23.257], [2.359, -0.102, 18.42], [9.078, 9.495, 22.15], [7.128, 7.244, 14.038], [7.261, 7.842, 19.566], [5.7, 0.029, 16.608], [8.918, 5.406, 18.258], [9.722, 4.819, 16.308], [9.076, 5.686, 23.69], [0.327, 1.58, 23.26], [5.579, 9.499, 22.154], [4.262, 1.023, 18.745], [5.578, 5.69, 23.686], [2.146, 9.169, 20.071], [3.967, 6.397, 17.803], [9.64, 1.962, 17.655], [7.33, 0.112, 21.862], [5.577, 2.876, 23.634], [9.079, 2.872, 23.642], [2.077, 9.501, 22.151], [2.074, 8.129, 23.623], [0.327, 8.089, 21.67], [7.328, 6.835, 23.259], [0.327, 0.116, 21.864], [9.077, 4.245, 22.168], [7.337, 2.835, 21.681], [5.574, 8.13, 23.629], [3.844, 9.097, 18.018], [3.828, 8.09, 21.671], [7.307, 3.941, 18.049], [2.146, 5.346, 18.114], [2.137, 6.73, 19.638], [2.874, 0.906, 14.376], [7.536, 2.664, 19.582], [3.844, 3.889, 18.017], [7.332, 8.084, 21.673], [3.827, 5.362, 21.874], [9.215, 1.426, 19.962], [3.831, 0.116, 21.867], [5.578, 4.25, 22.164], [2.08, 2.875, 23.634], [2.238, 0.919, 16.724], [9.192, 4.072, 19.87], [5.577, 3.719, 19.975], [0.326, 6.837, 23.256], [9.019, 6.785, 19.778], [3.87, 7.782, 19.531], [9.076, 0.429, 23.68], [8.99, 9.245, 19.976], [7.33, 5.362, 21.873], [2.075, 4.248, 22.163], [3.83, 2.838, 21.677], [5.082, 3.931, 15.307], [6.958, 9.348, 16.09], [3.057, -0.002, 12.825], [9.396, 8.654, 12.174], [0.271, 6.366, 18.144], [1.906, 1.479, 19.605], [4.595, 1.778, 15.704], [3.28, 7.051, 14.798], [10.389, 3.078, 16.483], [7.212, 9.165, 18.035], [0.989, 5.012, 12.492], [0.588, 2.217, 15.17], [1.064, 3.345, 12.011], [1.773, 5.838, 16.013], [5.602, 10.309, 18.394], [7.355, 7.638, 15.864], [2.855, 8.728, 13.417], [0.098, 5.375, 13.961], [8.789, 9.881, 16.236], [7.207, 6.408, 18.065]]}, "notes_on_the_results": {"known_limit": "Where our DFT code holds a lanthanide's 4f shell in the core, it uses pslibrary's PAW files with an added f projector. That projector was set by agreement with VASP, so a repeat in VASP isn't wholly independent. "}, "run_times": ["melt and quench of 2 cells with the learned potential PET-MAD, 64 runs (164 atoms): 3,241 to 6,886 s each on 4 vCPUs (AMD EPYC, Intel Xeon).", "r²SCAN relaxation in our DFT code, 128 runs (164 atoms): 120 to 968 s each on 16 vCPUs (AMD EPYC, Intel Xeon).", "HSE06 single point in our DFT code, 4 runs (164 atoms): 566 to 756 s each on 16 vCPUs (AMD EPYC, Intel Xeon)."]}